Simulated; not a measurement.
{"formula": "BaHfTe3", "space_group": "Pnma", "property": "refractive index and optical absorption", "method": {"name": "r²SCAN with spin–orbit coupling, by independent particles, with the shift that would give HSE06's gap without the coupling, and without excitons, local fields or phonons", "program": "dft", "known_error": "In our tests it missed 15 measured gaps of compounds of Tl, Pb or Bi by 0.4 eV on average, mostly too low, and eight refractive indices were 4% too high."}, "notes": ["Each transition is smeared by 0.1 eV, which limits how well an onset is placed.", "The remaining notes are on the crystal's structure and ground state.", "The ground state's band edges weren't searched for again with spin–orbit coupling, so its gap with that may be too wide. The ground state's two gaps alone don't show whether spin–orbit coupling has inverted the bands."], "caution": "The crystal's structure or ground state is in some doubt; see the notes after the results.", "structure": {"cell": {"a": 9.7, "b": 4.279, "c": 16.023}, "sites": [["Ba", "4c", 0.0666, 0.25, 0.1743], ["Hf", "4c", 0.3377, 0.25, 0.9425], ["Te", "4c", 0.2129, 0.25, 0.7855], ["Te", "4c", 0.3356, 0.25, 0.5053], ["Te", "4c", 0.4726, 0.25, 0.1069]], "relaxed_in": "r²SCAN+rVV10", "starting_structure": "a calculated one from the Alexandria database"}, "values": {"refractive_index_at_long_wavelengths": 4.13, "electronic_permittivity": 17.1, "refractive_index_at_589_nm": 3.63, "refractive_index_at_589_nm_by_polarisation": {"along a": 3.47, "along b": 3.61, "along c": 3.82}, "birefringence_at_long_wavelengths": 1.668, "birefringence_at_589_nm": 0.352, "abbe_number": null, "onset_of_direct_absorption_at_1_per_μm_eV": 0.29, "onset_above_band_gap_eV": 0.04, "onset_of_direct_absorption_at_10_per_μm_eV": 1.75, "direct_absorption_at_589_nm_per_μm": 21, "efficiency_of_an_ideal_solar_cell_0.5_μm_thick_by_direct_absorption_percent": 3.0}, "ground_state": {"method": "r²SCAN+rVV10", "program": "dft", "energy_above_hull_meV_per_atom": 0, "magnetic_order": "none"}, "notes_on_the_results": {"notes": ["Every transition is moved up by 0.12 eV, which without the coupling would make the least direct gap 0.35 eV, as in HSE06. The coupling narrows r²SCAN's least direct gap by 0.06 eV, to 0.17 eV, which the shift makes 0.29 eV. It narrows r²SCAN's band gap by 0.10 eV, and the same change turns the 0.35 eV in HSE06 into 0.25 eV.", "Some polarisation reaches 1 per μm at 0.29 eV, and at 0.40 eV all of them do, a spread of 0.11 eV. By axis, it is first reached at 0.29 eV along a, 0.29 eV along b and 0.40 eV along c.", "Up to 7 eV, the mean ε₂, smoothed by 0.1 eV, has peaks of 10 at 2.7 eV and 9.4 at 5.4 eV.", "Light of 589 nm lies above the direct gap, so the index there is the real part of a complex one, which we haven't tested and which can change fast with the wavelength. The mean index doesn't rise from 656 nm to 486, where it is 3.77 and 3.38, so it has no Abbe number.", "Sunlight (AM1.5G) offers 69.0 mA/cm² above the band gap of 0.25 eV, of which a film 500 nm thick on a mirror, with no reflection at its front, absorbs 68.1. With only the radiative loss of a perfect absorber with that gap, a film's efficiency would be 3.0%.", "Without the coupling, by the same functional and shift, absorption would reach 1 per μm at 0.35 eV, which is at its band gap of 0.35 eV; the spread between polarisations would be 0.82 eV; at 589 nm the absorption would be 19 per μm and the index 3.83; a film's efficiency would be 6.7%.", "The onsets share the error of HSE06's gap. In our tests on 27 semiconductors to which it gave under 1 eV, HSE06 missed the measured gap by 0.2 eV on average.", "The remaining notes are on the crystal's structure and ground state.", "In r²SCAN+rVV10, a gap as narrow as this crystal's is often half the real one, or less."]}, "run_times": {"this_property": ["r²SCAN single point, 2 runs (20 atoms): 21 s (16 k-points) and 45 s (60 k-points) on 4 vCPUs (AMD EPYC).", "r²SCAN single point with band energies, 4 runs (20 atoms, 36 k-points): from 17 s (bands at 10 k-points) to 28 s (bands at 60 k-points) on 16 vCPUs (AMD EPYC), summing to 84 s.", "HSE06 single point with band energies, 3 runs (20 atoms, 24 k-points): from 56 s (bands at 5 k-points) to 66 s (bands at 4 k-points) on 32 vCPUs (AMD EPYC), summing to 3.1 min.", "r²SCAN+SOC single point with band energies (20 atoms, 30 k-points, with a search for the band edges over many further k-points): 2.0 min on 16 vCPUs (AMD EPYC).", "r²SCAN+SOC ground state and band symmetries (20 atoms, 48 k-points): 11 min on 16 vCPUs (AMD EPYC).", "r²SCAN+SOC single point with independent-particle optics (20 atoms, 64 k-points, 512-point k-mesh for the optics, 644 bands): 20 min on 16 vCPUs (AMD EPYC).", "r²SCAN single point with independent-particle optics (20 atoms, 64 k-points, 512-point k-mesh for the optics, 322 bands): 2.1 min on 16 vCPUs (AMD EPYC).", "r²SCAN single point with independent-particle optics (20 atoms, 60 k-points, 30-point k-mesh for the optics, 322 bands, k·p interpolation between the k-points): 3.2 min on 4 vCPUs (AMD EPYC).", "Together these used 12 vCPU-hours."]}}